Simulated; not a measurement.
{"formula": "Na2CeCl5", "space_group": "Cmcm", "property": "effective masses", "method": {"name": "r²SCAN+U without spin–orbit coupling or phonons, as the bare bands' conductivity masses, averaged over each edge's carriers at 300 K", "program": "The DFT code and BoltzTraP2 26.3.1"}, "notes": ["A carrier's mass is the harmonic mean over directions.", "The distance to the next band is the least at one k-point, among the states within 0.1 eV of the edge.", "A density-of-states mass is that of one band with both spins which would hold as many carriers.", "Spin–orbit coupling splits a degenerate valence top, and can make the holes' density-of-states mass lighter.", "The moments are held in their order, which a real crystal may have lost at 300 K. Another order, even of nearly the same energy, can halve or double a heavy mass.", "Values are capped at 50 mₑ. A heavier mass is only rough, and the interpolation's noise can make it far too light.", "These masses can depend strongly on the U, and with the same U two codes differed by a quarter in one of our tests. Real carriers in such a crystal may hop as small polarons, which are left out.", "Coordinates of k are in the reciprocal axes of the conventional cell.", "The remaining notes are on the crystal's structure and ground state.", "In our tests on UO₂, CeO₂ and CeF₃, the gap in r²SCAN+U was about 1 to 3 eV too narrow (against the measured gaps in Chen and Kaltsoyannis, J. Phys. Chem. C 126, 11426, 2022; Lukens et al., Chemical Science, 2023; and Itoh et al., Journal of Luminescence, 2009).", "r²SCAN+U can choose the wrong magnetic order, or give one to a crystal that really has none."], "caution": "Some of these results are doubtful; see the notes after them.", "values": {"electron_mass_mₑ": "over 50", "electron_masses_by_direction_mₑ": {"along a": 36, "along c": "over 50", "along b": "over 50"}, "electron_density_of_states_mass_mₑ": 19, "effective_density_of_conduction_states_at_300_K_per_cm3": 2e+21, "conduction_bottom_at": "zone-boundary point k = (0, 1, 0)", "distance_to_the_next_conduction_band_of_its_spin_eV": 0.0, "distance_to_the_conduction_bottom_of_the_other_spin_eV": 0.84, "hole_mass_mₑ": "over 50", "hole_masses_by_direction_mₑ": {"along a": "over 50", "along c": "over 50", "along b": "over 50"}, "hole_density_of_states_mass_mₑ": 27, "effective_density_of_valence_states_at_300_K_per_cm3": 3.5e+21, "valence_top_at": "zone-boundary point k = (0.5, 0.5, 0)", "distance_to_the_next_valence_band_of_its_spin_eV": 0.0, "distance_to_the_valence_top_of_the_other_spin_eV": 1.69}, "structure": {"cell": {"a": 5.451, "b": 13.511, "c": 13.821}, "sites": [["Na", "8f", 0, 0.1457, 0.0522], ["Ce", "4c", 0, 0.8061, 0.25], ["Cl", "4c", 0, 0.251, 0.25], ["Cl", "8f", 0, 0.0447, 0.6206], ["Cl", "8f", 0, 0.3102, 0.5818]], "relaxed_in": "r²SCAN+U (U = 1 eV on Ce)", "starting_structure": "a calculated one from the Alexandria database"}, "ground_state": {"method": "r²SCAN+U", "program": "dft", "energy_above_hull_meV_per_atom": 68, "magnetic_order": "ferromagnetic", "kind_of_order_is_decided_in_this_method": false}, "notes_on_the_results": {"notes": ["Electrons, whose edge lies at the zone-boundary point k = (0, 1, 0): 35.6 mₑ along a, 460 along c and 6000 along b, with a harmonic mean of 99. Their density-of-states mass, that of one band with both spins which would hold as many carriers as all their valleys do, is 18.6 mₑ. At the edge's own wavevector, the next band of its spin lies 0.01 eV higher. Among the states within 0.1 eV of the edge, that vertical distance falls to zero. The other spin's edge lies about 0.84 eV higher.", "The valence band comes within 0.02 eV of its top at the zone-boundary point k = (0, 1, 0) too.", "Holes, whose edge lies at the zone-boundary point k = (0.5, 0.5, 0): 1200 mₑ along a, 9100 along c and over 100000 along b, with a harmonic mean of 3200. Their band comes within 0.02 eV of that edge at the zone-boundary point k = (0, 1, 0), where the gap counts as direct. Their density-of-states mass, that of one band with both spins which would hold as many carriers as all their valleys do, is 26.8 mₑ. Two bands of one spin meet at the edge, to within 5 meV. The other spin's edge lies about 1.69 eV lower.", "HSE06 puts the conduction bottom at Γ, so the electrons' masses may differ from these.", "HSE06 puts the valence top at Γ, so the holes' masses may differ from these.", "The gap of these bands, 2.07 eV, is well under HSE06's, 4.74, so their edges may be other states than the real ones, or have other shapes.", "The conduction band may be cerium's 4f, which r²SCAN misplaces.", "The remaining notes are on the crystal's structure and ground state.", "Another structure of this formula, one built by analogy with a form of Na₂SmCl₅, in space group Pnma, lies 31 meV per atom below the crystal.", "The magnetic order is undecided, since the lowest states are too close to rank with confidence."], "on_the_method": {"known_error": "We have no test on magnets or on bands as narrow as its electrons' and holes', whose masses depend strongly on the functional and the U, and whose real carriers often hop as small polarons."}}, "run_times": {"this_property": ["r²SCAN+U single point with band energies, 5 runs (16 atoms, 80 k-points, spin-polarised): from 56 s (bands at 1 k-point) to 4.3 min (bands at 320 k-points) on 16 vCPUs (Intel Xeon), summing to 12 min.", "BoltzTraP2, band interpolation and Boltzmann transport (16 atoms, 8 bands, 30 irreducible k-points): 4 s on 4 vCPUs (AMD EPYC).", "Together these used 3.2 vCPU-hours."]}}